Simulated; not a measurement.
{"fragment": "Ti(NH2)CpCl3", "formula": "TiC5H7NCl3", "abbreviations": {"Cp": "cyclopentadienyl, C5H5"}, "face": "TiN(100)", "about": "Part of a network of reactions for the thermal atomic layer deposition of TiN on itself. The slab was cut from the crystal at rev-vdW-DF2's lattice (a = 4.230 Å), and is 6.4 Å thick, with its lowest 50% of atoms held and N and Ti outermost. In rev-vdW-DF2 it had the lowest surface energy of 6 endings with the film's own formula, of 6 low-index faces that aren't polar, each in its smallest cell. In rev-vdW-DF2's tests of this slab with Cl, CO and an adatom, a finer k-mesh than the energies' moved an energy of adsorption by up to 0.03 eV (1.4%), a wider cell (where the site was the same) by 0.010 eV (0.5%), and more held layers by 0.12 eV (6.2%), where the percentages are of those energies' mean size. Its low work function can bring the program's warning of density in the vacuum, but 7.5 Å more vacuum moved the energies of NH₃, NH₂ and Br by under 0.001 eV (0.1% of their binding). Vibrations are taken on a rigid slab, so by the reduced mass the stretch of a bond to one of its N, other than H's, can be a quarter or more too low.", "method": "Plane-wave PAW DFT. rev-vdW-DF2 made the structures and vibrations, from starts that learned potentials proposed, and r²SCAN+rVV10, optB88-vdW and RPBE are single points on those structures. optB88-vdW is close kin to rev-vdW-DF2, so their agreement shows little, and RPBE has no dispersion, so it binds large fragments too weakly. A star marks what is adsorbed. Each fragment is alone in its cell on a clean face, where a film that grows is crowded and rough. Energies are electronic, with no zero-point energy unless they say so. The slab is Ti60N60, with its lowest 60 atoms held, in a cell of 1.34 nm² by 25 Å, with a dipole correction. Its k-mesh is 2×2 shifted for structures and 2×2 shifted for energies, which are extrapolated from a Gaussian smearing of 0.2 eV. Each energy had a search for lower electronic states. rev-vdW-DF2's also tested for a magnet, and the other methods have spin only where it found one. Free molecules and solids were relaxed in rev-vdW-DF2 too, in cells and meshes of their own, and each method has one cutoff for them and the slab. Atoms count as bonded within 1.22 times the sum of their covalent radii plus 0.1 Å, and hollows of different stacking aren't told apart. Wavenumbers are with the slab held still, so by the reduced mass the stretch of a bond to one of its atoms is too low, by up to about half where that atom is much the lighter.", "search": "The learned potential PET-MAD relaxed 112 starts, which were made by docking it at random sites. It then tried 96 changes to the lowest. Another learned potential relaxed 144 more starts. DFT relaxed 2 of the proposed structures.", "known_errors": ["Against 9 binding energies of H, O and small molecules on Ru, Rh and Ir, derived from measurements, the mean absolute error was 0.33 eV (29% of the mean size) in rev-vdW-DF2, 0.49 (43%) in r²SCAN+rVV10, 0.33 (29%) in optB88-vdW and 0.29 (25%) in RPBE. In rev-vdW-DF2, all of them were too strong. RPBE's error is mostly that of NH₃ and two alkanes, which it binds too weakly or not at all. In rev-vdW-DF2, 7 differences between them of over 0.2 eV (0.61 on average) were 25% off, and 100% had the right sign. So rev-vdW-DF2 missed our pass mark (0.2 eV and 25%, with differences under 50% off and 85% right in sign). Trends between faces are barely tested. No measured case had a halogen, a precursor or a large ligand, or was on Mo or a compound.", "In all 26 whole reactions that were checked against tabulated enthalpies (of metal halides, carbonyls and RuO₄), all four methods put the way from the gaseous precursor to the film too far uphill, by a mean 1.6 to 1.9 eV a molecule (47% to 57% of the mean size). Their spread doesn't show this error, and how it's shared among the steps is unknown.", "A random 75 early fragments were searched again, about three times as hard and from another seed. In rev-vdW-DF2 that found a state over 0.1 eV lower (3% of a mean formation energy) in 6 of them, by at most 0.8 eV. The larger ones among them had had about 50 to 65 starts on PET-MAD, where later ones have 112."], "first_starts_that_became_something_else_on_PET-MAD": {"Ti(NH2)CpCl2* + Cl*": 40}, "formation_energy_eV": {"reaction": "Ti(solid) + 5 CH4(g) + 3 HCl(g) + NH3(g) → Ti(NH2)CpCl3* + 9.5 H2(g)", "rev-vdW-DF2": -2.33, "r²SCAN+rVV10": -2.71, "optB88-vdW": -2.91, "RPBE": 0.59, "range": "3.50 eV, 164% of their mean size (0.58 eV without RPBE)", "signs": "differ, but only by RPBE's"}, "in_rev-vdW-DF2": {"bonded": "Cl to 1 Ti (×3); N to 1 Ti", "bonds_to_the_slab_Å": {"Cl12–Ti(s)": [2.52], "Cl13–Ti(s)": [2.52], "Cl14–Ti(s)": [2.52], "N15–Ti(s)": [2.2]}, "own_bonds_Å": {"Ti1–C2": 2.33, "Ti1–C4": 2.38, "C2–C4": 1.42, "Ti1–C6": 2.41, "C4–C6": 1.42, "Ti1–C8": 2.39, "C6–C8": 1.42, "Ti1–C10": 2.34, "C2–C10": 1.42, "C8–C10": 1.42, "Ti1–Cl12": 2.46, "Ti1–Cl13": 2.49, "Ti1–Cl14": 2.46, "Ti1–N15": 2.11}, "bader_charge_e": -1.18, "bader_charges_e": {"Ti1": 1.76, "C2": -0.14, "C4": -0.13, "C6": -0.11, "C8": -0.13, "C10": -0.14, "Cl12": -0.68, "Cl13": -0.68, "Cl14": -0.67, "N15": -1.2}, "work_function_eV": {"clean": 3.18, "with_it": 3.56}, "d_band_centre_of_the_bonded_atoms_when_clean_eV": 0.79, "moment_of_the_cell_μB": 0.74, "largest_move_of_a_slab_atom_Å": 0.17, "wavenumbers_cm-1": "42 58 61 79 96 107 112 156 161 191 198 212 223 225 245 252 296 323 357 375 453 491 592 597 768 784 794 808 816 828 834 882 903 1009 1014 1058 1060 1131 1253 1363 1371 1430 1435 1468 3138 3147 3157 3162 3171 3326 3410", "poses_and_their_eV_above_it_on_the_structures_mesh": [["Cl to 1 Ti (×3); N to 1 Ti", 0.0], ["Cl to 1 Ti (×3); N to 1 Ti", 0.78]], "structure_Å": "Ti1 0.00 0.00 3.18; C2 1.12 0.06 5.22; H3 2.19 0.24 5.19; C4 0.11 1.06 5.30; H5 0.28 2.14 5.32; C6 -1.15 0.42 5.25; H7 -2.11 0.91 5.24; C8 -0.93 -0.97 5.14; H9 -1.70 -1.73 5.06; C10 0.47 -1.20 5.13; H11 0.96 -2.16 5.03; Cl12 -1.99 1.27 2.46; Cl13 1.24 2.04 2.49; Cl14 2.05 -1.16 2.46; N15 -0.97 -1.61 2.21; H16 -1.96 -1.64 2.49; H17 -0.56 -2.50 2.51; Ti(s) -1.74 1.24 -0.05; Ti(s) 1.18 1.96 -0.03; Ti(s) 1.92 -0.96 -0.05; Ti(s) -0.99 -1.66 0.02"}, "run_times": ["a search for a fragment's poses with the learned potential PET-MAD (137 atoms): 765 s on 16 vCPUs (Intel Xeon).", "relaxations with a learned potential, and not DFT (137 atoms): 40 s on one shared H100.", "rev-vdW-DF2 relaxation of a slab, 3 runs (120 to 137 atoms): 53 to 630 s each on 16 vCPUs (AMD EPYC).", "rev-vdW-DF2 single point on a slab, with a search for lower electronic states, 3 runs (120 to 137 atoms): 85 to 949 s each on 16 vCPUs (AMD EPYC, Intel Xeon).", "r²SCAN+rVV10 single point on a slab, with a search for lower electronic states, 2 runs (120 to 137 atoms): 297 to 1,451 s each on 16 vCPUs (Intel Xeon).", "optB88-vdW single point on a slab, with a search for lower electronic states, 2 runs (120 to 137 atoms): 63 to 442 s each on 16 vCPUs (AMD EPYC).", "RPBE single point on a slab, with a search for lower electronic states, 2 runs (120 to 137 atoms): 45 to 472 s each on 16 vCPUs (Intel Xeon).", "rev-vdW-DF2 force constants of an adsorbate by finite differences in the DFT code, 3 runs (137 atoms): 1,758 to 2,870 s each on 16 vCPUs (AMD EPYC, Intel Xeon)."]}